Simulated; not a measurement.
{"formula": "SrCa2Zn2Si2", "space_group": "R-3m", "property": "one free layer's structure and bands, and the energy to peel it off the crystal", "method": {"name": "r²SCAN+rVV10", "program": "dft", "known_error": "Layers with moments or a Hubbard U are all but untested against measurement, and in our tests of r²SCAN+rVV10 on others its exfoliation energies lay within the wide scatter of measurements for three crystals and 35% under the one measurement for a fourth, and of gapless layers only graphene has been compared, whose work function it put 0.3 eV too low."}, "notes": ["The layer's values leave out spin–orbit coupling.", "r²SCAN can give a metal moments that the real one lacks, so the layer's may be false, and so may the bands that it has with them.", "The layer was relaxed with about 14 Å of vacuum between its images, keeping its symmetry, and wasn't tested for distortions or unstable vibrations. Its cell is converged to about 0.3% by its stress, with any steps made between relaxations in fixed cells.", "The space group and the ground state are the bulk crystal's, as are the sizes of the errors in the later notes, though their warnings about the method hold for the layer too."], "caution": "Some of these results are doubtful; see the notes after them.", "values": {"exfoliation_energy_meV_per_Å2": 63.4, "exfoliation_energy_meV_per_atom": 138, "layer_band_gap_eV": 0.0, "layer_states_at_fermi_level_per_eV_per_atom": 0.4, "layer_work_function_eV": 3.23, "layer_magnetic_order": "ferromagnetic", "layer_net_moment_μB_per_formula_unit": 1.72, "layer_thickness_between_outermost_nuclei_Å": 8.39, "layer_strain_when_freed_percent": 0.3, "layer_spacing_in_the_crystal_Å": 11.96, "shortest_contact_between_layers_Å": 4.19}, "structure": {"free_layer": {"layer_group_in_its_standard_setting": "p-3m1", "cell": {"a": 4.206, "b": 4.206, "gamma": 120.0}, "columns": ["element", "x", "y", "height_Å", "moment_within_its_sphere_μB"], "atoms": [["Sr", 0.0, 0.0, 0.0, 0.07], ["Ca", 0.0, 0.0, -4.194, 0.1], ["Ca", 0.0, 0.0, 4.194, 0.1], ["Zn", 0.6667, 0.3333, -2.341, 0.03], ["Zn", 0.3333, 0.6667, 2.341, 0.03], ["Si", 0.3333, 0.6667, -2.273, 0.03], ["Si", 0.6667, 0.3333, 2.273, 0.03]], "relaxed_in": "r²SCAN+rVV10"}, "bulk_crystal": {"cell": {"a": 4.193, "c": 35.89}, "sites": [["Sr", "3a", 0, 0, 0], ["Ca", "6c", 0, 0, 0.119], ["Zn", "6c", 0, 0, 0.3978], ["Si", "6c", 0, 0, 0.27]], "relaxed_in": "r²SCAN+rVV10", "starting_structure": "a calculated one from the Alexandria database"}}, "ground_state": {"method": "r²SCAN+rVV10", "program": "dft", "energy_above_hull_meV_per_atom": 61, "magnetic_order": "none"}, "notes_on_the_results": {"notes": ["Those differ slightly, which adds to the error of any difference between the runs, and can by itself fail a check.", "Unlike the crystal, the free layer has moments, from a start with parallel spins, which alone was tried.", "The shortest contact between the crystal's layers is Ca–Ca, which may be partly a chemical bond, unlike those in the van der Waals crystals of our tests."]}, "run_times": {"this_property": ["r²SCAN+rVV10 single point, 5 runs (7 atoms, 1,014 k-points): 11 to 22 s each on 16 vCPUs (AMD EPYC), summing to 72 s.", "r²SCAN+rVV10 single point, 4 runs (7 atoms, 169 k-points, cell with vacuum): from 23 s to 91 s (spin-polarised) on 4 vCPUs (AMD EPYC), summing to 4.3 min.", "r²SCAN+rVV10 relaxation in a fixed cell, 3 runs (7 atoms, 169 k-points, spin-polarised, cell with vacuum): from 42 s (3 steps) to 79 s (5 steps) on 16 vCPUs (AMD EPYC), summing to 2.7 min.", "r²SCAN+rVV10 single point with band energies, 3 runs (7 atoms, 169 k-points, spin-polarised, cell with vacuum): from 29 s (bands at 33 k-points) to 38 s (bands at 100 k-points) on 16 vCPUs (AMD EPYC), summing to 98 s.", "Together these used 1.8 vCPU-hours."]}}